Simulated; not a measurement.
{"formula": "LaYO2Br2", "space_group": "P4mm", "property": "effective masses", "method": {"name": "r²SCAN+rVV10 without spin–orbit coupling or phonons, as the bare bands' conductivity masses, averaged over each edge's carriers at 300 K", "program": "The DFT code and BoltzTraP2 26.3.1", "known_error": "In our tests against HSE06 with spin–orbit coupling, r²SCAN's mean masses were 8% off for the electrons of 12 semiconductors and 13% off for the holes of nine, which were mostly too light."}, "notes": ["A carrier's mass is the harmonic mean over directions.", "The distance to the next band is the least at one k-point, among the states within 0.1 eV of the edge.", "The remaining notes are on the crystal's structure and ground state.", "The gap in r²SCAN+rVV10 is typically 20 to 30% too narrow, by our tests."], "structure": {"cell": {"a": 3.977, "c": 7.861}, "sites": [["La", "1a", 0, 0, 0], ["Y", "1b", 0.5, 0.5, 0.297], ["O", "2c", 0.5, 0, 0.1625], ["Br", "1a", 0, 0, 0.5016], ["Br", "1b", 0.5, 0.5, 0.8022]], "relaxed_in": "r²SCAN+rVV10", "starting_structure": "a calculated one from the Open Quantum Materials Database"}, "values": {"electron_mass_mₑ": 0.97, "electron_masses_by_direction_mₑ": {"in the ab plane": 0.69, "along c": 5.5}, "electron_density_of_states_mass_mₑ": 1.2, "effective_density_of_conduction_states_at_300_K_per_cm3": 3.3e+19, "conduction_bottom_at": "Γ", "distance_to_the_next_conduction_band_eV": 0.38, "hole_mass_mₑ": 1.9, "hole_masses_by_direction_mₑ": {"in the ab plane": 2.2, "along c": 1.6}, "hole_density_of_states_mass_mₑ": 4.8, "effective_density_of_valence_states_at_300_K_per_cm3": 2.7e+20, "valence_top_at": "Γ", "distance_to_the_next_valence_band_eV": 0.0}, "ground_state": {"method": "r²SCAN+rVV10", "program": "dft", "energy_above_hull_meV_per_atom": 28, "magnetic_order": "none"}, "run_times": {"this_property": ["r²SCAN+rVV10 single point with band energies, 3 runs (6 atoms, 64 k-points): from 8 s (bands at 56 k-points) to 13 s (bands at 179 k-points) on 4 vCPUs (Intel Xeon), summing to 32 s.", "r²SCAN+rVV10 single point with band energies, 3 runs (6 atoms, 64 k-points): from 7 s to 9 s (both of those: bands at 320 k-points) on 16 vCPUs (Intel Xeon), summing to 24 s.", "BoltzTraP2, band interpolation and Boltzmann transport (6 atoms, 5 bands, 495 irreducible k-points): 20 s on 4 vCPUs (Intel Xeon).", "Together these used 9.9 vCPU-minutes."]}}